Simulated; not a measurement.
{"formula": "PbLu2S4", "space_group": "Pnma", "property": "band gap", "method": {"name": "HSE06, without phonons or spin–orbit coupling, but for the values that name the coupling", "program": "dft", "known_error": "In our tests on 56 compounds of Tl, Pb or Bi, HSE06 without spin–orbit coupling missed the measured gap by 0.5 eV on average, and was usually too wide."}, "notes": ["The change that spin–orbit coupling makes to the gap is from HSE06 made self-consistent with it.", "HSE06's band edges weren't searched for again with the coupling, so its gap with that may really be narrower.", "In our tests on 16 gaps under 4 eV, HSE06 with the coupling was 0.2 eV narrower than measured on average, and it can be 1 eV narrower in an ionic crystal.", "Coordinates of k are in the reciprocal axes of the conventional cell."], "caution": "The crystal's structure or ground state is in some doubt; see the notes after the results.", "structure": {"cell": {"a": 12.059, "b": 3.889, "c": 14.047}, "sites": [["Pb", "4c", 0.2525, 0.25, 0.1675], ["Lu", "4c", 0.0605, 0.25, 0.3858], ["Lu", "4c", 0.0859, 0.25, 0.9044], ["S", "4c", 0.0883, 0.25, 0.5732], ["S", "4c", 0.2973, 0.25, 0.8353], ["S", "4c", 0.3766, 0.25, 0.5323], ["S", "4c", 0.461, 0.25, 0.2827]], "relaxed_in": "r²SCAN", "starting_structure": "a calculated one from the Materials Project"}, "values": {"band_gap_eV": 2.85, "gap_type": "indirect", "valence_top_at": "Γ", "conduction_bottom_at": "zone-boundary point k = (0, 0.5, 0)", "least_direct_gap_eV": 3.13, "least_direct_gap_at": "Γ", "band_gap_with_spin_orbit_eV": 2.53, "least_direct_gap_with_spin_orbit_eV": 2.75}, "ground_state": {"method": "r²SCAN", "program": "dft", "energy_above_hull_meV_per_atom": 0, "band_gap_eV": 2.39, "band_gap_with_spin_orbit_eV": 2.08, "magnetic_order": "none"}, "notes_on_the_results": {"notes": ["The remaining notes are on the crystal's structure and ground state.", "The ground state's band edges weren't searched for again with spin–orbit coupling, so its gap with that may be too wide."]}, "run_times": {"this_property": ["HSE06 single point with band energies (28 atoms, 24 k-points, bands at 4 k-points): 30 s on 32 vCPUs (AMD EPYC).", "HSE06 single point with band energies (28 atoms, 6 k-points, bands at 2 k-points): 18 s on 16 vCPUs (AMD EPYC).", "HSE06+SOC single point with band energies (28 atoms, 6 k-points, bands at 2 k-points): 2.0 min on 32 vCPUs (AMD EPYC).", "Together these used 84 vCPU-minutes."]}}